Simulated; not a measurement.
{"formula": "Na2BeB2O5", "space_group": "C2/c", "property": "lattice thermal conductivity", "of": {"temperature_K": 600}, "method": {"name": "the phonons' Boltzmann equation with three-phonon, four-phonon and isotope scattering, and wave-like tunnelling between branches, on forces from r²SCAN", "program": "The DFT code, phono3py 4.13 and FourPhonon 1.3, with our own scripts for the force constants", "known_error": "In our test of r²SCAN near 300 K on 7 crystals with such strongly damped phonons, it was typically a factor of 1.4 from the measured value, and mostly too low."}, "notes": ["The conductivity is a mean over directions, for the perfect lattice as it is at 0 K, whether or not that survives to this temperature.", "The force constants were fitted to the forces in 70 randomly displaced supercells, with Born charges found by perturbation theory with r²SCAN.", "The strongest bonds set the cubic forces' share, which says little of a loosely held atom.", "The carriers' medians are weighted by the heat that each mode carries, and that of the free path needn't be the product of the other two. These medians follow whichever modes still carry the heat, so more scattering can raise them.", "The carriers' speed along a direction is only its part that way, and the figures that name no direction are of the mean.", "Branches are counted from the lowest at each wavevector.", "The phonons' mesh has 350 wavevectors, and a listed mode's share of the heat is that of all its equivalent wavevectors together. The modes nearest Γ also stand for the longer waves that the mesh misses, so their shares, and those of the lowest frequencies, depend on the mesh. The four-phonon rates are sampled at random, so the lifetime and share of a mode that is scattered mostly that way can be far off.", "Tunnelling between branches is in the conductivity, and is left out of the shares of the heat and of the medians.", "An element's sites are numbered in the order in which the structure lists them.", "Wavevectors q are in the reciprocal axes of the conventional cell.", "The remaining notes are on the crystal's structure and ground state.", "The gap in r²SCAN is typically 20 to 30% too narrow, by our tests."], "caution": "Some of these results are doubtful; see the notes after them.", "structure": {"cell": {"a": 5.782, "b": 8.143, "c": 8.868, "beta": 100.28}, "sites": [["Na", "8f", 0.0148, 0.1948, 0.0749], ["Be", "4e", 0, 0.7904, 0.25], ["B", "8f", 0.1652, 0.4928, 0.6768], ["O", "4e", 0, 0.4267, 0.25], ["O", "8f", 0.1559, 0.3277, 0.6588], ["O", "8f", 0.1697, 0.0888, 0.8722]], "relaxed_in": "r²SCAN", "starting_structure": "a measured one from the Crystallography Open Database"}, "values": {"conductivity_W_per_m_K": 1.8, "conductivity_by_axis_W_per_m_K": {"a": 2.1, "b": 2.0, "c": 1.4}, "principal_conductivities_W_per_m_K": [0.92, 2.0, 2.3], "isotopically_pure_conductivity_W_per_m_K": 1.8, "conductivity_in_100_nm_grains_W_per_m_K": 1.7, "conductivity_by_axis_within_one_100_nm_grain_W_per_m_K": {"a": 2.0, "b": 1.9, "c": 1.3}, "frequency_below_which_heat_is_carried_in_100_nm_grains_cm-1": {"50%": 104, "90%": 682}, "percent_of_heat_by_the_lowest_three_branches_in_100_nm_grains": 46, "lattice_thermal_diffusivity_mm2_per_s": 0.52, "isochoric_heat_capacity_MJ_per_m3_K": 3.36, "heat_carriers": {"median_free_path_nm": 2.1, "median_speed_km_per_s": 3.0, "median_lifetime_ps": 0.7, "percent_of_heat_capacity_that_carries_half_the_heat": 1.6}, "heat_carriers_along_the_best_direction": {"median_speed_km_per_s": 2.4, "median_lifetime_ps": 0.79, "percent_of_heat_capacity_that_carries_half_the_heat": 0.89}, "heat_carriers_along_the_worst_direction": {"median_speed_km_per_s": 1.7, "median_lifetime_ps": 0.97, "percent_of_heat_capacity_that_carries_half_the_heat": 0.58}, "frequency_below_which_heat_is_carried_cm-1": {"50%": 98, "90%": 668}, "percent_of_heat_by_frequency_cm-1": {"0 to 100": 51, "100 to 200": 18, "200 to 300": 7, "300 to 400": 4, "400 to 500": 4, "500 to 600": 4, "600 to 700": 3, "700 to 800": 3, "800 to 900": 2, "over 900": 4}, "percent_of_heat_by_branch": {"1": 16, "2": 14, "3": 19, "4": 6, "5": 5, "6": 3, "7 to 60": 37}, "modes_that_carry_the_most_heat": [{"branch": 3, "at": "q = (0, 0, 1/5)", "equivalent_wavevectors": 2, "frequency_cm-1": 44, "speed_km_per_s": 6.6, "lifetime_ps": 5.5, "percent_of_heat": 4.5}, {"branch": 3, "at": "q = (0, 1/5, 0)", "equivalent_wavevectors": 2, "frequency_cm-1": 72, "speed_km_per_s": 8.3, "lifetime_ps": 2.5, "percent_of_heat": 3.5}, {"branch": 3, "at": "q = (0, 1/5, 1/5)", "equivalent_wavevectors": 4, "frequency_cm-1": 79, "speed_km_per_s": 7.4, "lifetime_ps": 1.5, "percent_of_heat": 2.8}, {"branch": 1, "at": "q = (0, 0, 1/5)", "equivalent_wavevectors": 2, "frequency_cm-1": 22, "speed_km_per_s": 4.1, "lifetime_ps": 8.0, "percent_of_heat": 2.4}, {"branch": 3, "at": "q = (1/7, 0, 0)", "equivalent_wavevectors": 2, "frequency_cm-1": 60, "speed_km_per_s": 8.0, "lifetime_ps": 1.7, "percent_of_heat": 2.3}, {"branch": 2, "at": "q = (0, 0, 1/5)", "equivalent_wavevectors": 2, "frequency_cm-1": 25, "speed_km_per_s": 3.4, "lifetime_ps": 7.7, "percent_of_heat": 1.7}, {"branch": 2, "at": "q = (0, 1/5, 1/5)", "equivalent_wavevectors": 4, "frequency_cm-1": 51, "speed_km_per_s": 4.5, "lifetime_ps": 2.4, "percent_of_heat": 1.6}, {"branch": 1, "at": "q = (1/7, 0, 0)", "equivalent_wavevectors": 2, "frequency_cm-1": 25, "speed_km_per_s": 3.3, "lifetime_ps": 5.2, "percent_of_heat": 1.2}], "heat_capacity_weighted_anharmonic_linewidth_percent_of_frequency": 7.0, "that_linewidth_without_four_phonon_scattering_percent": 3.7, "cubic_forces_at_classical_thermal_displacements_percent_of_harmonic": 20, "four_phonon_percent_of_heat_carrying_phonons_scattering": 33, "tunnelling_percent_of_conductivity": 40}, "ground_state": {"method": "r²SCAN", "program": "dft", "energy_above_hull_meV_per_atom": 0, "magnetic_order": "none"}, "notes_on_the_results": {"notes": ["The direction of the lowest principal value lies 26° from the normal to a and b.", "The conductivity would be 40% higher without four-phonon scattering, and unchanged in the relaxation-time approximation.", "Our own correction for the longest sound waves, which phono3py's mesh samples poorly, gives 7% of the conductivity.", "The grains' walls are taken to scatter every phonon. The conductivity in grains includes 0.70 W/(m K) of tunnelling, which was calculated again with the walls' scattering added to the modes' widths. The values by axis within one grain include tunnelling.", "Tunnelling isn't calculated again for the mean values without four-phonon scattering and with one isotope of each element, but is held at 0.70 W/(m K).", "By the fitted force constants, the lowest optical mode at Γ is 97 cm⁻¹, moving the atoms mostly along b, with 64% of its kinetic energy on O (27% on O2 and 25% on O3), 17% on B and 11% on Na; and the lowest mode of the waves that double the cell, at q = (0, 0, 1/2), is 56 cm⁻¹, moving the atoms mostly along b, with 54% of its kinetic energy on O (23% on O3 and 21% on O2), 26% on Na and 14% on B. A mode can be low because its atoms are heavy, so these shares needn't show which atom is held most loosely.", "At 600 K its phonons are strongly damped. Heat then also shifts their frequencies, which is left out, and can change the value by a third or more.", "A separate calculation of its harmonic spectrum, by frozen waves, found no imaginary mode at its own wavevectors."]}, "run_times": {"this_property": ["Drawing of randomly displaced supercells: 2 s on 4 vCPUs (Intel Xeon).", "r²SCAN single point, 64 runs: from 6 s (60 atoms, 2×2×2 k-mesh) to 17 s (100 atoms, 2×2×2 k-mesh) on 16 vCPUs (AMD EPYC), summing to 12 min.", "r²SCAN single point, 10 runs (60 atoms, 6 k-points): 16 to 23 s each on 4 vCPUs (AMD EPYC), summing to 3.4 min.", "r²SCAN DFPT permittivity and Born charges with their ground state (20 atoms, 42 k-points, further k-points of its own for the field's response): 11 s on 16 vCPUs (AMD EPYC).", "phono3py and FourPhonon, phonon Boltzmann transport with three-phonon scattering and randomly sampled four-phonon processes, after a fit of force constants to given forces (20 atoms, 350 three-phonon q-points): 6.0 min on 16 vCPUs (Intel Xeon).", "Together these used 5.1 vCPU-hours."]}}